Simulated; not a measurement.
{"formula": "SrPtBr4", "space_group": "I-4m2", "property": "Bader charges", "method": {"name": "r²SCAN+rVV10, with Bader's analysis of the density", "program": "our DFT code", "known_error": "In our tests on over 100 crystals, our DFT code's and VASP's mean charges of an element differed by 0.01 e in the median, and by about 0.3 e at most, in perchlorates, where our DFT code's match a calculation with all the electrons."}, "notes": ["A Bader charge is not an oxidation state: in a salt it's usually smaller, and in an alloy it also counts how the atoms share the space.", "Our own script averages the atoms' charges, and gives any maximum of the density on a bond between two like atoms of a non-metal or metalloid to those atoms.", "The values leave out spin–orbit coupling.", "The remaining notes are on the crystal's structure and ground state.", "In our tests on compounds of Rh, Ir, Pd, Pt or Au with oxygen or a halogen, the gap in r²SCAN+rVV10 was typically 30 to 50% narrower than HSE06's, which may itself be too wide.", "With spin–orbit coupling a gap in r²SCAN+rVV10 is usually too narrow, so it needn't be nearer the real one than the gap without."], "structure": {"cell": {"a": 7.141, "c": 7.608}, "sites": [["Sr", "2a", 0, 0, 0], ["Pt", "2c", 0, 0.5, 0.25], ["Br", "8h", 0.2418, 0.7418, 0.25]], "relaxed_in": "r²SCAN+rVV10", "starting_structure": "a calculated one from the Alexandria database"}, "values": {"mean_charges_e": {"Sr": 1.61, "Pt": 0.31, "Br": -0.48}, "mean_basin_volumes_Å3": {"Sr": 19.3, "Pt": 27.4, "Br": 35.5}}, "ground_state": {"method": "r²SCAN+rVV10", "program": "our DFT code", "energy_above_hull_meV_per_atom": 88, "magnetic_order": "none"}, "notes_on_the_results": {"notes": ["The basins leave out 3% of the cell, where the density is under 0.001 electrons per bohr³."]}, "run_times": {"this_property": ["Our DFT code, r²SCAN+rVV10 single point with Bader charges (6 atoms, 192 k-points): 17 s on 4 vCPUs (Intel Xeon)."]}}